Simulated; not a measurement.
{"formula": "RbMn2Br6", "space_group": "C2/m", "property": "band gap", "method": {"name": "HSE06, without phonons or spin–orbit coupling", "program": "dft", "known_error": "We have no test on such magnets, and in our tests on 44 magnetic insulators of 3d metals HSE06 missed the measured gap by 0.7 eV on average."}, "notes": ["Whether the gap is direct is judged in the zone of the magnetic cell, which is twice as large as the crystal's primitive cell and folds its bands.", "HSE06 can hold up moments and open a false gap in a compound that is really a metal, as many with one d electron or a mixed valence are.", "The remaining notes are on the crystal's structure and ground state.", "r²SCAN+U+rVV10 can choose the wrong magnetic order, or give one to a crystal that really has none."], "structure": {"cell": {"a": 11.942, "b": 5.665, "c": 10.148, "beta": 116.2}, "sites": [["Rb", "2a", 0, 0, 0], ["Mn", "4i", 0.1801, 0, 0.5769], ["Br", "4i", 0.0159, 0, 0.6744], ["Br", "4i", 0.3152, 0, 0.4393], ["Br", "4i", 0.3424, 0, 0.8353]], "relaxed_in": "r²SCAN+U+rVV10 (U = 1.7 eV on Mn)", "starting_structure": "a calculated one from the Alexandria database"}, "values": {"band_gap_eV": 0.71, "gap_type": "indirect", "least_direct_gap_eV": 0.74, "sizes_of_the_largest_moments_within_atomic_spheres_μB": {"Mn": 4.26}}, "ground_state": {"method": "r²SCAN+U+rVV10", "program": "dft", "energy_above_hull_meV_per_atom": 91, "band_gap_eV": 0.34, "magnetic_order": "antiferromagnetic"}, "run_times": {"this_property": ["HSE06 single point with band energies, 2 runs (18 atoms, 12 k-points, bands at 6 k-points, spin-polarised): 36 to 48 s each on 32 vCPUs.", "PBEsol+U single point, 2 runs (18 atoms, 6 k-points, spin-polarised): 11 to 17 s each on 4 vCPUs (Intel Xeon).", "PBEsol+U search for the lowest filling of the orbitals (18 atoms, 6 k-points, spin-polarised, light settings): 16 s on 4 vCPUs (Intel Xeon).", "Together these used 48 vCPU-minutes."]}}